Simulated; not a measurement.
{"formula": "PrNi2Sb2", "space_group": "P4/nmm", "property": "electric field gradients and quadrupole couplings", "method": {"name": "r²SCAN", "program": "our DFT code", "known_error": "In our tests on 74 crystals, 83 quadrupole couplings of various elements lay typically 10% from the measured ones, and within 25% four times in five, though small ones can be far off."}, "notes": ["The gradients are for atoms at rest. Vzz is the tensor's principal value of largest size. A coupling is the size of eQVzz/h, for the isotope's tabulated quadrupole moment Q (Stone, IAEA, INDC(NDS)-0833, 2021). A site's number counts its element's sites in the structure's order.", "Spin–orbit coupling is left out, which can move the gradients at and beside Sb. In our tests it moved some heavy elements' by next to nothing, and Bi's in Bi₂Se₃ by over half.", "In our tests on five metals of lanthanides with 4f in the core, each relaxed in both codes, our DFT code's and VASP's gradients at atoms other than the lanthanide and Pt differed by up to a quarter, and small ones and their asymmetries by more.", "Any hyperfine field from the 4f moments of Pr is left out.", "The remaining notes are on the crystal's structure and ground state.", "Pr is calculated as trivalent, with its 4f electrons held in the core, so their moment and levels are left out. Its PAW file is pslibrary's, regenerated with an added f projector that was set by agreement with VASP.", "The ground state's values with spin–orbit coupling are our DFT code's without it, plus the changes that VASP finds in r²SCAN, since our DFT code can't add it with our PAW files that hold 4f electrons in the core."], "caution": "Some of these results are doubtful; see the notes after them.", "values": {"sites": {"Pr": {"Vzz_1e21_V_per_m2": null}, "Ni1": {"Vzz_1e21_V_per_m2": -0.7, "asymmetry": 0.0, "isotope": "61Ni", "quadrupole_coupling_size_MHz": 2.75, "highest_NQR_line_MHz": 1.38}, "Ni2": {"Vzz_1e21_V_per_m2": -0.39, "asymmetry": 0.0, "isotope": "61Ni", "quadrupole_coupling_size_MHz": 1.53, "highest_NQR_line_MHz": 0.765}, "Sb1": {"Vzz_1e21_V_per_m2": -18.0, "asymmetry": 0.0, "Vzz_axis": "along c", "isotope": "121Sb", "quadrupole_coupling_size_MHz": 237, "highest_NQR_line_MHz": 71.1}, "Sb2": {"Vzz_1e21_V_per_m2": 0.41, "asymmetry": 0.0, "Vzz_axis": "along c (towards a neighbouring Ni)", "isotope": "121Sb", "quadrupole_coupling_size_MHz": 5.43, "highest_NQR_line_MHz": 1.63}}}, "structure": {"origin_choice": 2, "cell": {"a": 4.47, "c": 9.979}, "sites": [["Pr", "2c", 0.25, 0.25, 0.239], ["Ni", "2a", 0.75, 0.25, 0], ["Ni", "2c", 0.25, 0.25, 0.6222], ["Sb", "2b", 0.75, 0.25, 0.5], ["Sb", "2c", 0.25, 0.25, 0.8745]], "relaxed_in": "r²SCAN", "starting_structure": "a calculated one from the Materials Project"}, "ground_state": {"method": "r²SCAN", "program": "our DFT code", "energy_above_hull_meV_per_atom": 0, "magnetic_order_without_4f_moments": "none"}, "notes_on_the_results": {"notes": ["In 10²¹ V/m², Vzz comes out as +1.33 (asymmetry 0.00) at Pr. That isn't given as a value, since the 4f electrons are frozen as a round shell, which leaves out their own gradient.", "At Sb2, a coarser mesh of k-points changes the gradient by 5%.", "By Löwdin's projections, Sb1's p orbital along the axis of Vzz holds 1.32 electrons, and the two across it 1.10 each on average; Sb2's p orbital along the axis of Vzz holds 1.26 electrons, and the two across it 1.27 each on average. These counts move charge from anions to cations, so they compare only between sites with like neighbours, and to about 0.03 electron. In our tests such counts followed large changes of a gradient, but not always those of about 10%.", "The gradient at Ni1 and Ni2 is less sure than the known error says. In our repeats of gradients over 0.3 × 10²¹ V/m² that passed our other checks, our DFT code's and VASP's sizes differed by over a quarter at 17 of 48 sites of Ni and 12 of 44 of Ir, against 4% of all others.", "At Ni1 and Ni2, a coarser mesh of k-points may change the gradient by up to a quarter, or by 0.04 × 10²¹ V/m² where it is small.", "The remaining notes are on the crystal's structure and ground state.", "Learned potentials relaxed some other structures of this formula and put them higher, and DFT didn't calculate them, so one may still be lower."]}, "run_times": {"this_property": ["Our DFT code, r²SCAN single point with electric field gradients, 2 runs (10 atoms): 13 s (968 k-points) and 28 s (1,960 k-points) on 16 vCPUs (AMD EPYC).", "Our DFT code, r²SCAN single point (10 atoms, 432 k-points): 40 s on 4 vCPUs (AMD EPYC).", "Together these used 14 vCPU-minutes."]}}